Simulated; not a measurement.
{"property": "capture of carriers at a defect's level", "host": "zinc-blende GaP", "formula": "GaP", "space_group": "F-43m", "defect": "a vacancy of P", "symbol": "v_P", "level": "(+1/0)", "series": ["Capture at the levels of v_P in zinc-blende GaP", "Capture at the (+1/0) level of v_P in zinc-blende GaP, alone and with a neighbouring defect", "Capture at the (+1/0) level of defects on a site of P in zinc-blende GaP", "Capture at the (+1/0) level of a vacancy on an anion's site, in several hosts"], "method": "Every value is calculated by DFT, and not measured, in our plane-wave PAW DFT code. Each is under its method's name: the screened hybrid HSE06; DD-r²SCAN, which is r²SCAN with a share of 1/ε∞ = 0.107 of unscreened exact exchange; the middle-range hybrid HISS; or plain r²SCAN, whose gap is too narrow. The cell has 216 sites, on r²SCAN's lattice, with one mean-value k-point and smooth cutoffs centred on 300 eV (HSE06 and HISS) and 360 eV (DD-r²SCAN and r²SCAN). Each charge's start came from a search of many sites, shapes and spins in r²SCAN and HSE06, on an earlier build. HSE06 relaxed those starts. To find two states that a downhill path joins, one charge's structure is then given the other charge and relaxed. Each method relaxed both states at those spins, and followed each along the line through the minima, with closed shells kept unpolarised. Lower electronic states were searched for at both minima's structures, and not at the other points. The points take a looser SCF tolerance than the default, which moved a test's energy by under 0.2 meV. Where the carrier leaves its orbital on the defect, the difference of the two curves is extended as a straight line. Levels have Kumagai and Oba's correction (Phys. Rev. B 89, 195205), and count from that method's own band edges. The ions beyond the cell are added, as a second vibration that a point charge displaces, to the relaxation energies, Huang–Rhys factors, light, barriers and cross-sections. Cross-sections follow Alkauskas, Yan and Van de Walle (Phys. Rev. B 90, 075202), on each method's anharmonic curves. All take HSE06's electron–phonon coupling with the bands within 26 meV of the edge, uncorrected for the cell's charge, and a point charge's Sommerfeld factor at HSE06's harmonic mean mass. That analysis is by our own code. There is no spin–orbit coupling, dispersion term, vibrational entropy or narrowing of the gap by vibrations.", "lab_check": {"result": "This kind missed most of the marks that were set before it was compared with measurements. Only its levels passed. The figures are HSE06's, mostly for Si, Ge and GaN, and no gate oxide or silicon nitride was checked.", "levels": "Passed in HSE06 and DD-r²SCAN, and missed in the other two. 55 of 57 were found, and missed by 0.13 eV on average (10% of the gap), and by up to 0.67. DD-r²SCAN's missed by 0.13, HISS's by 0.18 and r²SCAN's by 0.28. Differences within a host missed by 0.14 eV, which is 90% of their mean size, though those over 0.2 eV had the right sign in 93% of pairs. The only three in oxides (Ga₂O₃ and ZnO) were all about 0.4 eV too shallow (34 to 71% of their depth). HSE06's gaps of GaN and AlN are 8% too narrow, and the other hybrids' 5 to 16% too wide. Oxides' gaps may be further off.", "relaxation_energies": "Missed. 20 were too large by 0.17 eV on average (53% of the measured mean), as an offset and not a factor, and the other hybrids' were larger still. In GaN about 0.07 eV of that comes from how the measured ones are defined. Changes within a host were good to 28%, and those over 0.1 eV had the right sign in 96% of pairs. Ten phonon energies were 37% too low, largely as they leave out the ions beyond the cell.", "light": "Missed. All 16 energies were too low, by 0.45 eV on average (17%; DD-r²SCAN's missed by 12% and HISS's by 11%) and by up to 1.3 in ZnO, though changes over 0.2 eV within a host all had the right sign. Ten widths in GaN were within 11% on average, but their order was unreliable.", "cross_sections": "Missed badly. 30 of 44 got a value. The 16 that release under three times their relaxation energy were off by a median factor of 10, and by up to 10⁵. The other 14 were off by a median factor of about 6,000, and by up to 10¹⁰ or more, nearly all too low, as were all 7 at attractive centres.", "barriers": "Missed. The cross-sections' own had a value for only 11, which missed by 0.02 eV on average, or as much as their size. Of the 16 classical barriers on the curves, 8 were under 0.1 eV, and the rest were 0.12 to 2.3 eV. So a high barrier or a small cross-section here doesn't show that the real capture is slow."}, "known_error": "A random sample, of 69 levels of 25 defects, was repeated in HSE06 in a cell about twice as large, at one k-point. In gaps over 2 eV the levels moved by 0.3% of the gap on average, the relaxation energies by 1.5% of their mean and the barriers by 5% of theirs. In narrower gaps those were 1.3%, 7% and 27%, the last mostly in a few cases. Cross-sections typically moved under twofold, but at worst by over 10⁵ (in Ge). By the later, fuller set of those repeats, about one in nine distances between the minima, and one in seven Huang–Rhys factors, moved by 10% or more. Searching 26 crossings in all coordinates changed their barriers by about 20% of their mean, and lowered 5 by over 0.1 eV. In a small cell, VASP's HSE06 repeated 172 sums of the two relaxation energies to 0.3% of their mean in the wider gaps, and to 0.5% in the narrower. In one more it ended in another electronic state, and was 55% higher. A barrier that rests on an extended curve is rough. Searching 61 defects again, with three times the random moves, found a lower state at 7 of their 183 stable charges (4%).", "definitions": "Q is the mass-weighted distance along the straight line from the higher charge's minimum (x = 0) to the lower's (x = 1). A charge's relaxation energy is its energy at the other's structure above its own minimum. Its phonon energy is from the cell's curvature along Q about that minimum, and its Huang–Rhys factor counts the phonons in its relaxation. A barrier on the curves is the least classical energy at which the two states meet, with the carrier at its band's edge. Tunnelling or a crossing off the line can make a real activation energy far lower, and a repulsive centre's field adds to it. Marcus's is (released − λ)²/4λ, for the mean relaxation energy λ, where the two are within twofold. A capture is inverted if it releases more than the final charge's relaxation energy. Light's energies are vertical ones, between the level and that band's edge. They're given where they lie in the gap and both charges keep the carrier on the defect, and don't show that it glows. A width is at half height, for a Gaussian. It takes one vibration along the line for all those in the cell, and so is narrower than they would give wherever soft and stiff ones both take part. A cross-section is for direct capture by many phonons alone, into one final structure, and is the coefficient over √(3kT/m), with the density-of-states mass. It leaves out capture through excited or hydrogen-like states, other vibrations, Auger capture and light, so a real one can be far larger. The carrier is taken to be in its band, though many oxides trap holes by themselves. A host's atom between the sites, with an empty site beside it, has sometimes just swung aside by about 1 Å, with its bonds whole. A small v is a vacancy.", "notes_with_values_in_HSE06_unless_they_name_another_method": ["Some of these results are doubtful; see the notes after them."], "band_gap_eV": {"HSE06": 2.26, "DD-r²SCAN": 2.35, "HISS": 2.54, "r²SCAN": 1.85}, "level_above_valence_band_eV": {"HSE06": 1.3, "DD-r²SCAN": 1.29, "HISS": 1.64, "r²SCAN": 0.99}, "distance_between_the_minima_u½Å": {"HSE06": 5.13, "DD-r²SCAN": 4.9, "HISS": 7.74, "r²SCAN": 6.87}, "longest_move_of_an_atom_Å": {"HSE06": 0.36, "DD-r²SCAN": 0.34, "HISS": 0.66, "r²SCAN": 0.62}, "part_of_each_relaxation_energy_from_ions_beyond_the_cell_eV": 0.02, "states": [{"charge": 1, "net_spin_μB": 0, "structure_in_HSE06": "A 4-fold site of P is empty.", "relaxation_energy_eV": {"HSE06": 0.48, "DD-r²SCAN": 0.46, "HISS": 0.5, "r²SCAN": 0.43}, "phonon_energy_meV": {"HSE06": 12, "DD-r²SCAN": 13, "HISS": 10, "r²SCAN": 10}, "Huang_Rhys_factor": {"HSE06": 37.0, "DD-r²SCAN": 35.0, "HISS": 50.0, "r²SCAN": 41.0}}, {"charge": 0, "net_spin_μB": 1, "structure_in_HSE06": "A 4-fold site of P is empty.", "relaxation_energy_eV": {"HSE06": 0.36, "DD-r²SCAN": 0.35, "HISS": 0.38, "r²SCAN": 0.39}, "phonon_energy_meV": {"HSE06": 11, "DD-r²SCAN": 11, "HISS": 10, "r²SCAN": 10}, "Huang_Rhys_factor": {"HSE06": 31.0, "DD-r²SCAN": 29.0, "HISS": 35.0, "r²SCAN": 39.0}}], "electron_capture": {"reaction": "v_P(+1) + e⁻ → v_P(0)", "centre": "attractive", "energy_released_eV": {"HSE06": 0.96, "DD-r²SCAN": 1.06, "HISS": 0.9, "r²SCAN": 0.86}, "barrier_rests_on_an_extended_curve_in": "HSE06, DD-r²SCAN, HISS and r²SCAN", "barrier_on_the_curves_eV": {"HSE06": "0.3 to 0.5, by where the extension begins", "DD-r²SCAN": "0.4 to 0.8, by where the extension begins", "HISS": "0.4 to 0.6, by where the extension begins"}, "Marcus's_barrier_eV": {"HSE06": 0.17, "DD-r²SCAN": 0.27, "HISS": 0.12, "r²SCAN": 0.12}, "emitted_light_eV": {"HSE06": 0.6, "DD-r²SCAN": 0.72, "HISS": 0.52, "r²SCAN": 0.47}, "its_width_at_0_K_eV": {"HSE06": 0.13, "DD-r²SCAN": 0.13, "HISS": 0.11}, "absorbed_light_that_frees_the_carrier_eV": {"HSE06": 1.44, "DD-r²SCAN": 1.52, "HISS": 1.4, "r²SCAN": 1.29}, "no_cross_section": "The curves give none."}, "hole_capture": {"reaction": "v_P(0) + h⁺ → v_P(+1)", "centre": "neutral", "energy_released_eV": {"HSE06": 1.3, "DD-r²SCAN": 1.29, "HISS": 1.64, "r²SCAN": 0.99}, "barrier_rests_on_an_extended_curve_in": "HSE06 and DD-r²SCAN", "barrier_on_the_curves_eV": {"HISS": "not found, as too few points count"}, "Marcus's_barrier_eV": {"HSE06": 0.47, "DD-r²SCAN": 0.49, "HISS": 0.82, "r²SCAN": 0.2}, "emitted_light_eV": {"HSE06": 0.82, "DD-r²SCAN": 0.84, "HISS": 1.14, "r²SCAN": 0.56}, "its_width_at_0_K_eV": {"HSE06": 0.19, "DD-r²SCAN": 0.19, "HISS": 0.15, "r²SCAN": 0.14}, "absorbed_light_that_frees_the_carrier_eV": {"HSE06": 1.66, "DD-r²SCAN": 1.64, "HISS": 2.02, "r²SCAN": 1.38}, "direct_multiphonon_cross_section_at_300_K_cm²": {"HSE06": 4.3e-20, "DD-r²SCAN": 1.1e-20}, "its_range_among_the_hybrids_in_decades": 0.6, "in_HSE06": {"coupling_eV_per_u½Å": 0.0089, "coupling_taken_at": "v_P(+1)", "Sommerfeld_factor_at_300_K": 1.0, "coefficient_at_300_K_cm³_per_s": 6.1e-13, "cross_section_cm²": {"150 K": 3.3e-23, "450 K": 1.6e-18}, "its_activation_energy_near_300_K_eV": 0.26}}, "agreement_between_methods": {"the_level_lies": {"in the gap's upper half": "HSE06, DD-r²SCAN, HISS and r²SCAN"}, "the_electron's_capture_is": {"inverted": "HSE06, DD-r²SCAN, HISS and r²SCAN"}, "the_hole's_capture_is": {"inverted": "HSE06, DD-r²SCAN, HISS and r²SCAN"}, "range_of_λ_among_the_hybrids_as_percent_of_its_mean": 9}, "atoms_in_HSE06": {"orbital_that_takes_the_carrier": "By Löwdin's projections at x = 0.5 and one k-point, which can make like atoms differ, it has 19% on Ga3 (mostly p), 19% on Ga4 (mostly p), 12% on Ga2 (mostly s) and 5% on Ga1 (mostly p), and 6% on the half of the atoms that is furthest from the defect.", "bonds_and_near_distances_that_change_most_Å_from_+1_to_0": ["Ga3–Ga4 4.282 → 3.573", "Ga4–Ga1 3.862 → 3.612", "Ga3–Ga1 3.860 → 3.612", "P6–Ga4 2.310 → 2.402", "Ga3–P5 2.310 → 2.402", "P1–Ga1 2.433 → 2.500", "P2–Ga2 2.432 → 2.496", "P4–Ga4 2.317 → 2.352", "P3–Ga3 2.317 → 2.352"], "shortest_distances_between_a_vacancy's_neighbours_Å": ["Ga–Ga 3.25 → 3.01 (3.86 in the perfect crystal)", "Ga–Ga 3.86 → 3.61 (3.86 in the perfect crystal)", "Ga–Ga 3.86 → 3.61 (3.86 in the perfect crystal)", "Ga–Ga 3.86 → 3.66 (3.86 in the perfect crystal)", "Ga–Ga 3.86 → 3.66 (3.86 in the perfect crystal)", "Ga–Ga 4.28 → 3.57 (3.86 in the perfect crystal)"], "columns": "atom | place at x = 0, in Å from the defect's middle | move to x = 1, in Å | moments at x = 0 and 1, in μB | Bader charges likewise", "nearest_atoms": ["Ga1 | 1.29 1.15 -1.15 | 0.06 -0.09 0.09 | 0.00 0.07 | 0.63 0.66", "Ga2 | 1.29 -1.15 1.15 | 0.09 0.08 -0.08 | 0.00 0.11 | 0.65 0.66", "Ga3 | -1.48 -1.51 -1.51 | 0.06 0.26 0.24 | 0.00 0.16 | 0.85 0.72", "Ga4 | -1.49 1.51 1.51 | 0.06 -0.24 -0.26 | 0.00 0.16 | 0.85 0.72", "P1 | 0.03 2.62 -2.62 | 0.02 -0.05 0.05 | 0.00 0.00 | -0.95 -0.95", "P2 | 0.03 -2.62 2.62 | 0.03 0.05 -0.05 | 0.00 0.00 | -0.95 -0.95", "P3 | -2.73 -2.73 0.02 | -0.02 0.01 0.00 | 0.00 0.04 | -0.95 -0.95", "P4 | -2.73 -0.02 2.73 | -0.02 0.00 -0.01 | 0.00 0.04 | -0.95 -0.95", "P5 | 0.04 -2.74 -2.74 | -0.06 0.10 0.10 | 0.00 0.00 | -0.95 -0.95", "P6 | 0.04 2.74 2.74 | -0.06 -0.10 -0.10 | 0.00 0.00 | -0.95 -0.95"]}, "curves_in_HSE06": {"columns": "x | Q in u½Å | the cell's energy in eV above its own minimum, of v_P(+1) | of v_P(0). Brackets mark a point that the curve leaves out, as one charge's electrons are changing their state there or before it, and a dash one that wasn't obtained.", "points": ["-2.26 | -11.61 | 2.596 | –", "-1.67 | -8.58 | 1.405 | –", "-1.11 | -5.69 | 0.607 | –", "-0.55 | -2.81 | 0.145 | (0.616)", "0.00 | 0.00 | 0.000 | 0.335", "0.25 | 1.28 | 0.030 | 0.201", "0.50 | 2.57 | 0.117 | 0.093", "0.75 | 3.85 | 0.259 | 0.024", "1.00 | 5.13 | 0.454 | 0.000", "1.61 | 8.27 | 1.115 | 0.151", "2.20 | 11.31 | (1.935) | 0.639", "2.71 | 13.91 | (2.940) | 1.552", "3.04 | 15.62 | – | 2.802"]}, "host_crystal": {"primitive_cell_Å": ["2.7260 -2.7260 0.0000", "-2.7260 0.0000 -2.7260", "2.7260 2.7260 0.0000"], "supercell_matrix": [[-3, -6, -3], [-3, 0, 3], [-3, 0, -3]], "nearest_image_Å": 16.4, "means_over_directions_in_r²SCAN": {"optical_permittivity": 9.38, "static_permittivity": 11.4, "mean_longitudinal_optical_phonon_meV": 49}, "masses_of_one_band_and_valley_in_HSE06": {"electron": {"density_of_states": 0.38, "harmonic_mean": 0.3}, "hole": {"density_of_states": 0.66, "harmonic_mean": 0.23}}}, "notes_on_the_results": {"notes_with_values_in_HSE06_unless_they_name_another_method": ["v_P(0) is never the lowest charge (a negative U), by at least 0.16 eV: +1 and -1 are equal at 1.16 eV from the valence band's edge.", "In HISS and r²SCAN an atom ended over 0.25 Å from its start, so the values are for another structure than HSE06's.", "In HISS the carrier moves to other atoms on the way to the valence band, and the curves follow it. Its first orbital might give a lower barrier.", "In HISS and r²SCAN an atom moves by over 0.6 Å, so one straight vibration describes the change only roughly.", "In r²SCAN the carrier changes its orbital on the defect between the minima. The curves keep to one orbital, so barriers beyond that change are less sure.", "In this host bonds that should be equal can come out slightly unequal. "]}, "run_times": ["HSE06 relaxation and search for lower electronic states in our DFT code, 3 runs (215 atoms): 23 to 30 s each on one H100.", "HSE06 in our DFT code: both charges' relaxations, the points of both curves, and the searches for lower electronic states (215 atoms): 194 s on one H100.", "HSE06 relaxation of the perfect supercell, and band edges in the primitive cell, in our DFT code (216 atoms): 12 s on one H100.", "HSE06 electron–phonon couplings with the band edges in our DFT code (215 atoms): 238 s on one H100.", "DD-r²SCAN in our DFT code: both charges' relaxations, the points of both curves, and the searches for lower electronic states (215 atoms): 274 s on one H100.", "DD-r²SCAN relaxation of the perfect supercell, and band edges in the primitive cell, in our DFT code (216 atoms): 23 s on one H200.", "HISS in our DFT code: both charges' relaxations, the points of both curves, and the searches for lower electronic states (215 atoms): 320 s on one H100.", "HISS relaxation of the perfect supercell, and band edges in the primitive cell, in our DFT code (216 atoms): 26 s on one H100.", "r²SCAN in our DFT code: both charges' relaxations, the points of both curves, and the searches for lower electronic states (215 atoms): 1,699 s on 32 vCPUs (AMD EPYC).", "r²SCAN relaxation of the perfect supercell, and band edges in the primitive cell, in our DFT code (216 atoms): 112 s on 32 vCPUs (Intel Xeon)."]}